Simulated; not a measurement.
{"material": "amorphous SiO₂/largely crystalline HfO₂ with an oxide layer of 50% In and 50% Nb, at 10.9×10¹⁴ cations/cm²", "family": "thinner and thicker dipole layers between amorphous silica and largely crystalline hafnia", "design": {"dopant": "Nb", "codopant": "In", "share": 50, "cations": 12}, "added_cations_1e14_per_cm2": {"In": 5.44, "Nb": 5.44}, "method": "Learned potentials made this structure. NEP89 quenched the two films, and PET-MAD relaxed them, and then, with every mass set to 25 u, melted the middle of the stack at 5000 K, held it at 3200 K for 4.5 ps, cooled it to 1400 K in 9 ps and then to 100 K, and relaxed it. r²SCAN at 500 eV (PAW, Γ point, dipole correction) then relaxed it for up to 12 steps, towards 0.12 eV/Å. Atoms tagged 0 stayed where the potentials put them, and those tagged 2 moved as one body. The undoped stacks' and crystalline oxides' values were calculated beforehand in the DFT code, with the same PAW files. A threshold shift is the vacuum step of a blank, which is the same stack with a layer of HfO₂, less this stack's. The blank's layer has as many cations as this one. What HSE06 adds to the blank is taken from a blank with eight. No cell was tested for whether bonds still join the silica to the hafnia.", "check_against_measurements": "At this dose the method failed its check. With La, Al and Y, mean shifts from the blank were 0.37 V off, where predicting no shift gives 0.29, though the three came out in the measured order. From the stack with no layer, which wasn't the check's zero, they were 0.20 V off. The measured values were interpolated or scaled from other doses, and the other elements and quantities are unchecked at this one. No measured shift was compared for In. No measured shift was compared for Nb.", "limits": "There is no silicon channel, gate metal or fixed charge, and the layer was put at the interface by hand. The potentials have no explicit long-range electrostatics. PET-MAD's energies favour large dipoles more than r²SCAN's do, so it probably exaggerates differences between layers. The slab's free faces can set its gap. The melt's height is fixed by an assumed volume for each oxide, which the added thickness mostly repeats.", "note": "This is one small glass. Its step scatters from glass to glass by 0.6 to 1.2 V, depending on the layer, so only the mean of many is a prediction. A state's shares are as the DFT code divides it among the atoms, and another division would give other shares.", "zero_of_the_shifts": "The blank only adds HfO₂ to HfO₂, which should shift nothing, yet its vacuum step lies 0.41 ± 0.05 V from that of the stack with no layer, for an unknown cause. So the zero of these shifts is unsure by about that much, and those from the blank were mostly more negative than the measured ones. This layer's mean shift is negative from the blank and positive from the stack with no layer, so the calculation doesn't show which way it moves a threshold.", "threshold_shift_of_all_cells_V": {"mean": -0.185, "standard_error": 0.071, "cells": 127, "mean_from_the_stack_with_no_layer": 0.226}, "r2SCAN": {"vacuum_step_hafnia_less_silica_eV": -3.16, "slab_gap_eV": 1.246, "highest_filled_state_shares": {"O": 0.95, "Si": 0.05, "Hf": 0.0, "Nb": 0.0, "In": 0.0}, "lowest_empty_state_shares": {"O": 0.32, "Si": 0.0, "Hf": 0.06, "Nb": 0.62, "In": 0.01}, "threshold_shift_V": 0.882, "largest_force_left_eV_per_angstrom": 0.099, "dopants": {"In": {"effective_coordination_number": 4.83, "oxygen_bond_angstrom": 2.125, "share_of_its_oxygens_on_Si": 0.31, "share_of_its_oxygens_on_Hf": 0.54}, "Nb": {"effective_coordination_number": 4.77, "oxygen_bond_angstrom": 1.925, "share_of_its_oxygens_on_Si": 0.2, "share_of_its_oxygens_on_Hf": 0.6}}, "Si_O_Si_bridges": 43, "oxygens_on_one_Si": 11, "O_O_bonds": 0}, "structure_from_the_learned_potentials": {"cell_angstrom": [10.5, 10.5, 31.0], "elements": "O O O Si O O Si O O Si Si Si O O Si Si O Si O Si O Si Si Si O O Si O Si O O O Si Si O O Si O O Si O O Si O O O O O O O O O O Si O Si Si O O Si O O O O O O O O Si O O O O Hf Hf O O O O O O O O Hf Hf O O Hf O O O Hf O O O O Hf Hf O O O O Hf O Hf O O O Hf O Hf Hf O O O O O Hf Hf Hf O O O Hf Hf O O Hf O Hf O O O Hf O Hf O O O O Hf O Hf O O O Nb O In O O O O O O Nb O O In Nb O O O O O O O O O In In O O Nb Nb Nb In O In O", "tags": "011011110011110001000010000011011101011110111101000011001110011110001010212112212221211212111111112222111222212212111221122122111222221121122211111111111111111111111111111111111111", "positions_angstrom": [[9.99, 1.163, 5.439], [6.477, 0.783, 10.98], [9.33, 7.281, 11.516], [6.334, 0.602, 7.229], [10.293, 8.419, 9.405], [5.738, 5.095, 12.084], [7.081, 4.085, 12.104], [0.737, 8.828, 11.898], [8.33, 4.993, 7.932], [7.31, 4.896, 9.196], [10.224, 1.811, 9.383], [1.462, 9.635, 13.071], [7.061, 8.859, 10.234], [10.194, 3.129, 10.348], [10.016, 8.405, 7.82], [2.273, 7.023, 7.049], [2.165, 5.665, 6.151], [5.958, 7.794, 9.773], [5.89, 4.426, 8.515], [10.462, 2.546, 6.228], [2.137, 4.033, 8.22], [7.879, 7.685, 6.006], [4.261, 4.276, 11.796], [8.198, 4.75, 6.315], [9.816, 9.944, 7.319], [5.176, 10.099, 6.677], [4.969, 8.501, 6.899], [7.59, 0.715, 6.211], [5.086, 1.232, 11.596], [6.875, 6.419, 9.629], [8.616, 7.689, 7.443], [3.66, 0.774, 10.885], [0.737, 3.929, 11.276], [9.916, 8.712, 10.943], [2.608, 6.528, 8.574], [7.606, 4.042, 10.555], [9.007, 10.452, 5.994], [3.55, 4.535, 13.205], [3.685, 4.905, 10.42], [7.648, 10.463, 10.115], [2.049, 2.913, 11.405], [3.49, 7.952, 6.455], [3.621, 8.601, 14.851], [8.92, 9.926, 11.204], [8.803, 1.137, 9.576], [4.479, 9.902, 15.316], [8.546, 9.016, 5.242], [6.059, 4.632, 15.484], [6.987, 0.029, 8.594], [0.841, 7.789, 7.098], [8.214, 6.169, 5.472], [1.482, 3.083, 5.868], [2.878, 8.888, 13.438], [5.23, 0.738, 14.746], [6.249, 7.796, 6.161], [5.566, 3.624, 7.116], [2.437, 5.161, 9.401], [4.412, 1.985, 15.427], [1.063, 0.966, 9.939], [2.477, 4.132, 6.636], [10.492, 2.224, 7.811], [5.06, 0.717, 13.154], [4.883, 7.642, 10.992], [1.692, 0.638, 12.563], [4.919, 2.844, 11.472], [5.664, 2.043, 7.429], [4.088, 3.887, 6.488], [4.992, 8.235, 8.488], [2.127, 1.296, 11.132], [6.736, 4.058, 6.068], [1.17, 5.226, 10.4], [9.41, 3.754, 5.885], [3.505, 0.419, 23.744], [8.736, 0.509, 21.447], [2.092, 5.676, 24.229], [10.069, 5.585, 21.903], [8.139, 9.16, 21.968], [8.713, 2.177, 25.708], [8.715, 9.173, 25.71], [5.534, 7.477, 20.285], [0.977, 0.426, 23.944], [6.228, 3.927, 23.944], [0.655, 9.177, 25.756], [6.453, 5.799, 20.281], [10.009, 0.425, 25.336], [5.54, 0.217, 17.836], [5.212, 10.419, 20.618], [2.093, 9.176, 24.229], [9.408, 10.458, 16.714], [8.714, 5.677, 25.711], [10.034, 5.806, 18.706], [8.935, 3.884, 21.652], [4.73, 2.338, 21.788], [2.424, 0.787, 19.945], [8.138, 7.011, 19.924], [7.883, 2.532, 17.305], [5.448, 9.034, 19.07], [7.559, 0.51, 17.491], [8.756, 7.42, 23.751], [3.463, 9.173, 25.702], [8.757, 0.421, 23.753], [0.655, 2.177, 25.757], [1.564, 9.261, 20.135], [3.226, 8.872, 19.058], [3.84, 4.362, 18.524], [6.229, 0.428, 23.943], [3.504, 3.923, 23.746], [0.976, 3.926, 23.941], [4.756, 7.426, 25.331], [4.744, 4.706, 20.671], [7.345, 9.177, 24.236], [2.091, 2.177, 24.228], [10.067, 2.096, 21.705], [5.903, 2.176, 25.757], [2.269, 5.391, 22.004], [7.787, 4.004, 19.922], [7.847, 0.934, 19.636], [4.756, 0.425, 25.329], [10.009, 3.925, 25.335], [9.284, 3.763, 18.231], [7.56, 2.18, 22.047], [0.978, 7.425, 23.943], [6.23, 7.427, 23.946], [0.947, 5.634, 20.278], [4.756, 3.925, 25.33], [5.903, 5.675, 25.758], [7.509, 5.68, 22.073], [8.98, 7.502, 18.152], [4.893, 2.646, 18.85], [7.343, 2.177, 24.236], [3.462, 2.174, 25.699], [3.464, 5.677, 25.7], [0.656, 5.675, 25.755], [10.009, 7.425, 25.335], [2.354, 9.429, 21.922], [9.031, 7.314, 21.692], [3.506, 7.421, 23.744], [2.235, 2.197, 22.104], [10.494, 0.077, 20.389], [8.754, 3.924, 23.753], [7.344, 5.676, 24.238], [5.903, 9.178, 25.757], [3.662, 0.568, 21.648], [0.085, 2.148, 18.537], [10.422, 3.867, 20.174], [1.91, 0.369, 17.026], [8.806, 6.728, 13.194], [2.413, 8.341, 15.934], [2.977, 7.344, 17.598], [0.603, 9.688, 14.478], [2.518, 5.991, 19.055], [9.44, 2.762, 14.571], [7.715, 6.705, 16.826], [6.938, 2.853, 13.097], [10.011, 6.392, 14.552], [3.406, 3.845, 21.698], [2.387, 3.594, 20.029], [2.936, 3.195, 17.27], [3.631, 3.957, 15.192], [0.62, 9.791, 16.381], [0.329, 8.434, 17.799], [4.642, 7.324, 14.686], [3.875, 5.534, 16.716], [5.095, 7.784, 17.398], [7.294, 7.642, 13.664], [9.583, 4.501, 16.484], [5.864, 5.29, 18.313], [6.737, 0.86, 15.422], [1.568, 3.972, 15.158], [3.796, 1.332, 17.457], [6.236, 2.128, 20.273], [8.121, 5.043, 12.955], [7.541, 9.052, 18.344], [10.405, 4.316, 14.669], [5.919, 6.166, 16.603], [0.863, 2.0, 20.191], [5.46, 7.134, 12.794], [0.228, 4.423, 12.71], [7.452, 2.908, 15.119], [0.338, 7.675, 20.624]]}, "structure_after_r2SCAN": {"cell_angstrom": [10.5, 10.5, 31.0], "elements": "O O O Si O O Si O O Si Si Si O O Si Si O Si O Si O Si Si Si O O Si O Si O O O Si Si O O Si O O Si O O Si O O O O O O O O O O Si O Si Si O O Si O O O O O O O O Si O O O O Hf Hf O O O O O O O O Hf Hf O O Hf O O O Hf O O O O Hf Hf O O O O Hf O Hf O O O Hf O Hf Hf O O O O O Hf Hf Hf O O O Hf Hf O O Hf O Hf O O O Hf O Hf O O O O Hf O Hf O O O Nb O In O O O O O O Nb O O In Nb O O O O O O O O O In In O O Nb Nb Nb In O In O", "tags": "011011110011110001000010000011011101011110111101000011001110011110001010212112212221211212111111112222111222212212111221122122111222221121122211111111111111111111111111111111111111", "positions_angstrom": [[9.99, 1.163, 5.439], [6.504, 0.854, 10.923], [9.248, 7.324, 11.617], [6.334, 0.602, 7.229], [10.213, 8.356, 9.405], [5.749, 5.073, 12.078], [7.082, 4.051, 12.094], [0.769, 8.802, 11.722], [8.33, 4.993, 7.932], [7.31, 4.896, 9.196], [10.21, 1.796, 9.346], [1.49, 9.596, 12.885], [7.016, 8.872, 10.279], [10.178, 3.135, 10.28], [10.016, 8.405, 7.82], [2.273, 7.023, 7.049], [2.165, 5.665, 6.151], [5.953, 7.796, 9.749], [5.89, 4.426, 8.515], [10.462, 2.546, 6.228], [2.137, 4.033, 8.22], [7.879, 7.685, 6.006], [4.264, 4.29, 11.727], [8.198, 4.75, 6.315], [9.816, 9.944, 7.319], [5.176, 10.099, 6.677], [4.969, 8.501, 6.899], [7.59, 0.715, 6.211], [5.067, 1.224, 11.461], [6.874, 6.419, 9.649], [8.616, 7.689, 7.443], [3.668, 0.811, 10.691], [0.736, 3.922, 11.174], [9.857, 8.695, 10.924], [2.608, 6.528, 8.574], [7.617, 4.048, 10.559], [9.007, 10.452, 5.994], [3.467, 4.593, 13.079], [3.726, 4.894, 10.343], [7.65, 10.472, 10.1], [2.03, 2.903, 11.339], [3.49, 7.952, 6.455], [3.551, 8.546, 14.691], [8.904, 9.933, 11.206], [8.805, 1.126, 9.568], [4.389, 9.848, 15.157], [8.546, 9.016, 5.242], [5.922, 4.586, 15.303], [6.987, 0.029, 8.594], [0.841, 7.789, 7.098], [8.214, 6.169, 5.472], [1.482, 3.083, 5.868], [2.872, 8.796, 13.254], [5.173, 0.657, 14.544], [6.249, 7.796, 6.161], [5.566, 3.624, 7.116], [2.453, 5.162, 9.37], [4.368, 1.917, 15.198], [1.043, 0.946, 9.883], [2.477, 4.132, 6.636], [10.492, 2.224, 7.811], [4.995, 0.577, 12.966], [4.82, 7.63, 10.929], [1.785, 0.608, 12.457], [4.885, 2.836, 11.48], [5.664, 2.043, 7.429], [4.088, 3.887, 6.488], [4.992, 8.235, 8.488], [2.143, 1.298, 11.016], [6.736, 4.058, 6.068], [1.197, 5.246, 10.38], [9.41, 3.754, 5.885], [3.208, 0.305, 23.392], [8.512, 0.403, 21.119], [1.796, 5.562, 23.877], [9.812, 5.505, 21.584], [7.881, 9.054, 21.618], [8.417, 2.063, 25.356], [8.418, 9.059, 25.357], [5.408, 7.426, 20.107], [0.681, 0.312, 23.591], [5.932, 3.813, 23.592], [0.359, 9.063, 25.403], [6.221, 5.707, 19.912], [9.712, 0.311, 24.984], [5.404, 0.14, 17.629], [4.978, 10.372, 20.368], [1.797, 9.062, 23.877], [9.254, 10.095, 16.504], [8.418, 5.563, 25.359], [9.868, 5.704, 18.287], [8.691, 3.807, 21.316], [4.432, 2.229, 21.489], [2.166, 0.689, 19.597], [7.962, 6.83, 19.549], [7.713, 2.339, 17.115], [5.268, 8.934, 18.847], [7.411, 0.324, 17.212], [8.46, 7.306, 23.399], [3.167, 9.06, 25.35], [8.46, 0.307, 23.4], [0.358, 2.063, 25.404], [1.285, 9.164, 19.726], [3.065, 8.806, 18.847], [3.69, 4.32, 18.228], [5.933, 0.314, 23.591], [3.207, 3.809, 23.393], [0.679, 3.812, 23.589], [4.46, 7.312, 24.978], [4.514, 4.639, 20.375], [7.048, 9.063, 23.884], [1.795, 2.063, 23.876], [9.812, 2.016, 21.369], [5.606, 2.062, 25.405], [1.992, 5.268, 21.667], [7.611, 3.93, 19.563], [7.644, 0.814, 19.358], [4.46, 0.311, 24.977], [9.712, 3.811, 24.983], [9.046, 3.699, 17.943], [7.297, 2.08, 21.712], [0.682, 7.311, 23.59], [5.933, 7.313, 23.593], [0.698, 5.585, 19.967], [4.46, 3.812, 24.978], [5.607, 5.561, 25.406], [7.261, 5.559, 21.732], [8.831, 7.473, 17.848], [4.707, 2.58, 18.57], [7.047, 2.063, 23.883], [3.165, 2.06, 25.347], [3.167, 5.563, 25.348], [0.36, 5.561, 25.403], [9.712, 7.311, 24.982], [2.037, 9.328, 21.572], [8.748, 7.211, 21.346], [3.209, 7.308, 23.392], [1.937, 2.083, 21.76], [10.249, 0.006, 20.04], [8.457, 3.81, 23.4], [7.047, 5.563, 23.885], [5.607, 9.064, 25.404], [3.344, 0.446, 21.311], [-0.123, 2.099, 18.197], [10.225, 3.8, 19.875], [1.739, 0.342, 16.775], [8.773, 6.673, 13.266], [2.301, 8.311, 15.726], [2.79, 7.271, 17.394], [0.568, 9.64, 14.252], [2.326, 5.886, 18.815], [9.441, 2.492, 14.337], [7.511, 6.69, 16.602], [6.896, 2.79, 13.042], [10.011, 6.376, 14.562], [3.154, 3.731, 21.336], [2.194, 3.442, 19.679], [2.83, 3.119, 16.966], [3.463, 3.858, 14.976], [0.555, 9.665, 16.138], [0.37, 8.352, 17.676], [4.589, 7.267, 14.582], [3.681, 5.508, 16.438], [4.892, 7.741, 17.215], [7.208, 7.5, 13.805], [9.046, 4.323, 16.09], [5.628, 5.272, 18.006], [6.673, 0.714, 15.214], [1.387, 3.814, 15.012], [3.675, 1.252, 17.176], [5.964, 1.915, 19.982], [8.135, 4.937, 13.03], [7.36, 8.938, 18.163], [10.246, 4.117, 14.439], [5.72, 6.192, 16.208], [0.616, 1.916, 19.864], [5.507, 7.152, 12.678], [0.155, 4.433, 12.579], [7.453, 2.851, 15.018], [0.044, 7.595, 20.3]]}, "run_times": ["melt and quench of 2 cells with the learned potential PET-MAD, 64 runs (180 atoms): 2,372 to 5,645 s each on 4 vCPUs (AMD EPYC, Intel Xeon).", "r²SCAN relaxation, 128 runs (180 atoms): 135 to 1,018 s each on 16 vCPUs (AMD EPYC, Intel Xeon).", "HSE06 single point, 4 runs (180 atoms): 771 to 895 s each on 16 vCPUs (AMD EPYC)."]}